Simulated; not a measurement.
{"formula": "Ba8MgZn2", "space_group": "C2/m", "property": "electric field gradients and quadrupole couplings", "method": {"name": "r²SCAN", "program": "dft", "known_error": "In our tests on 74 crystals, none a known magnet or with a U, 83 quadrupole couplings lay typically 10% from the measured ones, but small ones can be far off, and in four salts with nearly degenerate d orbitals Fe's Mössbauer splittings were mostly 1.6 to 3 times too large."}, "notes": ["The gradients are for atoms at rest. Vzz is the tensor's principal value of largest size. A coupling is the size of eQVzz/h, for the isotope's tabulated quadrupole moment Q (Stone, IAEA, INDC(NDS)-0833, 2021). A site's number counts its element's sites in the structure's order.", "The gradients are those of the magnetic state, whose order, uneven filling of the orbitals or slight distortion can give a site a gradient or an asymmetry that the structure's symmetry forbids. Where it makes a site's atoms differ, the largest is given. An NQR line leaves out the hyperfine field of that order, which would split it."], "caution": "Some of these results are doubtful; see the notes after them.", "structure": {"cell": {"a": 21.464, "b": 6.02, "c": 8.463, "beta": 108.58}, "sites": [["Ba", "4i", 0.0974, 0, 0.4655], ["Ba", "4i", 0.1773, 0, 0.9735], ["Ba", "4i", 0.3021, 0, 0.676], ["Ba", "4i", 0.4598, 0, 0.2055], ["Mg", "2a", 0, 0, 0], ["Zn", "4i", 0.315, 0, 0.2926]], "relaxed_in": "r²SCAN", "starting_structure": "a calculated one from the Alexandria database"}, "values": {"sites": {"Ba1": {"Vzz_1e21_V_per_m2": 5.37, "asymmetry": 0.55, "isotope": "137Ba", "quadrupole_coupling_size_MHz": 30.6, "highest_NQR_line_MHz": 16.1}, "Ba2": {"Vzz_1e21_V_per_m2": -2.04, "asymmetry": 0.9, "isotope": "137Ba", "quadrupole_coupling_size_MHz": 11.6, "highest_NQR_line_MHz": 6.55}, "Ba3": {"Vzz_1e21_V_per_m2": 2.71, "asymmetry": 0.39, "isotope": "137Ba", "quadrupole_coupling_size_MHz": 15.4, "highest_NQR_line_MHz": 7.91}, "Ba4": {"Vzz_1e21_V_per_m2": -4.13, "asymmetry": 0.08, "isotope": "137Ba", "quadrupole_coupling_size_MHz": 23.5, "highest_NQR_line_MHz": 11.8}, "Mg": {"Vzz_1e21_V_per_m2": 0.59, "asymmetry": 0.77, "isotope": "25Mg", "quadrupole_coupling_size_MHz": 2.86, "highest_NQR_line_MHz": 0.786}, "Zn": {"Vzz_1e21_V_per_m2": -5.02, "asymmetry": 0.33, "Vzz_axis": "along b", "isotope": "67Zn", "quadrupole_coupling_size_MHz": 14.8, "highest_NQR_line_MHz": 4.35}}}, "ground_state": {"method": "r²SCAN", "program": "dft", "energy_above_hull_meV_per_atom": 47, "magnetic_order": "ferromagnetic", "kind_of_order_is_decided_in_this_method": false}, "notes_on_the_results": {"notes": ["At Ba1, Ba2, Ba3, Ba4 and Mg, a coarser mesh of k-points may change the gradient by up to a quarter, or by 0.04 × 10²¹ V/m² where it is small.", "Where the asymmetry is near 1, Vzz's sign and axis say little.", "The remaining notes are on the crystal's structure and ground state.", "DFT often gives a metal weak moments that the real one lacks, so this one's may not be real."]}, "run_times": {"this_property": ["r²SCAN single point with electric field gradients, 2 runs (11 atoms, spin-polarised): 2.0 min (200 k-points) and 3.4 min (384 k-points) on 16 vCPUs (AMD EPYC)."]}}